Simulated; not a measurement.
{"step": "a step that breaks Hf266–S290 and forms Si4–S290 and Hf266–H292, which the search gave in place of Si• + H₂S → Si–SH + H", "site": "a dangling bond on Si, backed by two Ge and one O", "place": "0.4 Å into the Si₀.₇₅Ge₀.₂₅ from interface 4, the lower (001) face of Si₀.₇₅Ge₀.₂₅ under SiO₂", "stack": "HfO₂/SiO₂ on Si₀.₇₅Ge₀.₂₅(001)", "model": "The clean cell has 289 atoms and is 10.9 × 10.9 Å in the plane. It repeats 16 Å of Si₀.₇₅Ge₀.₂₅, 6 Å of amorphous SiO₂, 10 Å of amorphous HfO₂ and 6 Å of amorphous SiO₂, with no vacuum. The cell is a periodic stack of 16 Å of Si₀.₇₅Ge₀.₂₅(001), at Si's r²SCAN lattice in the plane, and 10 Å of amorphous HfO₂, of about 9.5 g/cm³, with 6 Å of amorphous SiO₂ between them on each side. The alloy is ordered, and its outermost plane on each face is all Si. The channel's two faces have 24 Si–O and 4 Si–H bonds, and 2 Si–Si between their own atoms. The film has just enough oxygen to close every shell. The learned potentials NEP89 and PET-MAD melted the film and cooled it over about 160 ps, with restraints that kept the faces' chosen bonds, the layers and a small dipole, and kept it from crystallising. It was chosen from several such quenches for a clean gap and a weak field in the channel, in r²SCAN, as HfO₂/SiO₂ on Si(001), whose elements were then changed. r²SCAN made and undid 12 defects in it, to let it settle, and relaxed its atoms and its period. A real interface has many local structures, and this is only one model.", "method": "Plane-wave PAW DFT in our DFT code, with waves that fade out about a cutoff of 510 eV and end at 561, the one k-point (¼, ¼, ¼) and 0.01 eV of Gaussian smearing. A model of springs sketched routes for this step, with its possible partners and the sides from which they meet. A learned potential followed those, and proposed 4 routes. The meta-GGA r²SCAN took a single point at each one's top, and relaxed the ends of each, with all atoms free in a fixed lattice. It ran a climbing-image nudged elastic band of five inner images on 2 of them, and the one with about the lowest top is given, with a preference for the named bonds and for low ends. The screened hybrid HSE06 then relaxed that route's ends and band again. The values in the double range-separated hybrid HISS and the long-range corrected hybrid LC-ωPBE are single points on HSE06's structures. The values in r²SCAN+rVV10 and the GGA RPBE are single points on r²SCAN's structures. The periodic images of each stage's fitted dipole are removed by this study's own model of layered dielectrics. Every functional's start, top and end were solved with a search for lower electronic states. This is one step at one site of one model, and another mechanism can be lower. The energies have no vibrations, tunnelling or temperature.", "known_errors": "Against 10 measured activation energies of H₂'s reaction with dangling bonds and of the H's loss, with zero-point terms, HSE06 was 0.35 eV off on average (16% of their size). That missed our marks, but beat predicting no change between like cases. The others' mean misses were: HISS 0.36 eV (17%), r²SCAN 0.39 eV (18%). At the Si and Ge of a channel, its barriers counted from H₂ in the gas were on average 0.33 eV too low (21%), and its energies to free an H atom 0.48 eV too high (18%). Some of the measured barriers count from H₂ dissolved in the oxide, which could move that first error by 0.1 eV (6%) either way. Those are all in Si, SiGe, SiC or SiO₂, and no other material's, passivant's or step's energy was checked. In 162 cases drawn at random, a wider search from another seed found a top over 0.1 eV lower in r²SCAN for 11, by up to 1.05 eV (65% of its barrier). In 124 cases, VASP's r²SCAN barrier on the same structures differed by 0.01 eV on average (0.9%). A site alone was relaxed once from the clean stack's structure, with no search for lower forms. ", "notes": ["The path was begun for the named step, so a more direct one between these ends can be much lower.", "In HSE06 the step between the relaxed ends differs from its name, as S290–H292 is bonded at both ends.", "In HSE06 and r²SCAN the H that is given off ends bonded to Hf266, and not as a free atom.", "The two paths differ in whether S290–H292 changes, so some of the functionals' spread may come from that."], "conventions": "The reaction energy is the end's less the start's. Each is this route's own local minimum, with the reactants or the products side by side, and their lowest form can lie well under it. Atoms keep their numbers in the clean stack, but for added ones and the site's own H, which follow those, and z runs across the layers. Each near atom is given in one periodic image, so a bond may cross the cell's edge. An IAO charge is an atom's charge in our DFT code's intrinsic atomic orbitals.", "bonds_in_HSE06": {"broken": ["Hf266–S290"], "formed": ["Si4–S290", "Hf266–H292"]}, "barrier_eV": {"HSE06": 0.64, "HISS": 0.76, "LC-ωPBE": 0.91, "r²SCAN": 0.6, "r²SCAN+rVV10": 0.62, "RPBE": 0.48}, "reverse_barrier_eV": {"HSE06": 0.18, "HISS": 0.21, "LC-ωPBE": 0.31, "r²SCAN": 0.18, "r²SCAN+rVV10": 0.17, "RPBE": 0.15}, "reaction_energy_eV": {"HSE06": 0.46, "HISS": 0.55, "LC-ωPBE": 0.6, "r²SCAN": 0.43, "r²SCAN+rVV10": 0.45, "RPBE": 0.33}, "eV over the neutral dangling bond alone and H₂S in the gas": {"start": {"HSE06": -0.32, "HISS": -0.44, "LC-ωPBE": -0.38, "r²SCAN": -0.6, "r²SCAN+rVV10": -0.96, "RPBE": 0.26}, "top": {"HSE06": 0.31, "HISS": 0.33, "LC-ωPBE": 0.53, "r²SCAN": 0.01, "r²SCAN+rVV10": -0.34, "RPBE": 0.74}, "end": {"HSE06": 0.14, "HISS": 0.11, "LC-ωPBE": 0.22, "r²SCAN": -0.17, "r²SCAN+rVV10": -0.51, "RPBE": 0.58}}, "agreement_of_the_functionals": {"spread_of_the_barrier": "0.43 eV, or 67% of HSE06's barrier", "all_give_the_reaction_energy_one_sign": true}, "paths": {"HSE06": {"distance_along_it_angstrom": [0.0, 0.75, 1.45, 2.08, 2.8, 3.68, 4.66], "uncorrected_energy_eV": [0.0, 0.04, 0.16, 0.51, 0.64, 0.55, 0.48], "lengths_angstrom": {"Si4–S290": [3.42, 3.47, 3.4, 2.99, 2.49, 2.25, 2.21], "Hf266–S290": [2.74, 2.78, 2.86, 3.31, 3.62, 3.77, 3.94], "Hf266–H292": [3.39, 3.41, 3.14, 2.84, 2.61, 2.33, 2.28], "S290–H292": [1.34, 1.34, 1.34, 1.35, 1.45, 1.69, 1.76]}}, "r²SCAN": {"distance_along_it_angstrom": [0.0, 0.95, 1.78, 2.68, 3.37, 3.98, 4.56], "uncorrected_energy_eV": [0.0, 0.06, 0.39, 0.6, 0.55, 0.48, 0.45], "lengths_angstrom": {"Si4–S290": [3.45, 3.48, 3.19, 2.56, 2.29, 2.24, 2.22], "Hf266–S290": [2.74, 2.78, 3.1, 3.58, 3.71, 3.82, 3.93], "Hf266–H292": [3.36, 3.38, 2.88, 2.58, 2.34, 2.26, 2.25], "S290–H292": [1.34, 1.34, 1.34, 1.44, 1.68, 1.79, 1.82]}}}, "hydrogen's_vibrations_in_r²SCAN": {"moving_atoms_with_all_others_held": ["H292"], "harmonic_modes_per_cm": {"start": [473, 823, 2664], "top": [351, 786, 1806], "end": [563, 663, 873]}, "note": "The top's unstable mode needs atoms that are held here, so it isn't among these, and the top's zero-point term keeps a mode too many.", "zero_point_energy_to_add_eV": {"barrier": {"H": -0.063, "D": -0.045}, "reverse_barrier": {"H": 0.052, "D": 0.037}, "reaction_energy": {"H": -0.115, "D": -0.082}}}, "rates": {"about": "Estimates as (kT/h) exp(−barrier/kT), with any zero-point term above, and with no entropy or tunnelling. They are for atoms that already lie as at that end, so the supply of a reactant isn't in them. A barrier under 0.15 eV has none, nor has a path with no top between its ends, or an end that is held or that lies over a dip. The isotope ratio is from the harmonic partition functions of the modes above. An error of 0.1 eV is a factor of 18 at 125 °C, and of 6 at 400 °C.", "forward at 125 °C": {"log10_per_second": {"HSE06": 5.6, "HISS": 4.1, "LC-ωPBE": 2.2, "r²SCAN": 6.1, "r²SCAN+rVV10": 5.9, "RPBE": 7.6}, "spread_in_decades": 5.4, "rate_over_that_with_D_for_every_moving_H": 1.6}, "forward at 400 °C": {"log10_per_second": {"HSE06": 8.8, "HISS": 7.9, "LC-ωPBE": 6.8, "r²SCAN": 9.1, "r²SCAN+rVV10": 9.0, "RPBE": 10.0}, "spread_in_decades": 3.2, "rate_over_that_with_D_for_every_moving_H": 1.3}, "reverse at 125 °C": {"log10_per_second": {"HSE06": 10.0, "HISS": 9.6, "LC-ωPBE": 8.3, "r²SCAN": 10.0, "r²SCAN+rVV10": 10.1, "RPBE": 10.4}, "spread_in_decades": 2.1, "rate_over_that_with_D_for_every_moving_H": 0.7}, "reverse at 400 °C": {"log10_per_second": {"HSE06": 11.4, "HISS": 11.2, "LC-ωPBE": 10.4, "r²SCAN": 11.4, "r²SCAN+rVV10": 11.5, "RPBE": 11.6}, "spread_in_decades": 1.2, "rate_over_that_with_D_for_every_moving_H": 0.8}}, "electrons_in_HSE06": {"gap of Si₀.₇₅Ge₀.₂₅, eV": 0.91, "start": {"iao_charges": {"S290": -0.03, "H291": 0.14, "H292": 0.14, "Si4": 0.54}, "hirshfeld_spins": {"Si4": 0.54}, "localised orbitals over the valence edge of Si₀.₇₅Ge₀.₂₅": [{"eV": -0.38, "spin": "up", "filling": 1.0, "largest_shares": {"Si4": 0.37, "Ge10": 0.08, "Ge15": 0.07}}, {"eV": 1.26, "spin": "down", "filling": 0.0, "largest_shares": {"Si4": 0.26, "Ge10": 0.06, "Ge15": 0.05}}]}, "top": {"iao_charges": {"S290": -0.13, "H291": 0.15, "H292": -0.02, "Si4": 0.64}, "hirshfeld_spins": {"Si4": 0.28, "S290": 0.2, "H292": 0.13, "Hf266": 0.08}, "localised orbitals over the valence edge of Si₀.₇₅Ge₀.₂₅": [{"eV": -0.23, "spin": "up", "filling": 1.0, "largest_shares": {"Si4": 0.2, "H292": 0.13, "S290": 0.12, "Ge15": 0.07}}, {"eV": 1.12, "spin": "down", "filling": 0.0, "largest_shares": {"Si4": 0.24, "H292": 0.14, "S290": 0.13, "Ge15": 0.06}}]}, "end": {"iao_charges": {"S290": -0.04, "H291": 0.14, "H292": -0.12, "Si4": 0.77}, "hirshfeld_spins": {"H292": 0.29, "S290": 0.27, "Hf266": 0.19, "Si4": 0.07}, "localised orbitals over the valence edge of Si₀.₇₅Ge₀.₂₅": [{"eV": 0.93, "spin": "down", "filling": 0.0, "largest_shares": {"H292": 0.33, "S290": 0.19, "Si4": 0.1, "Hf266": 0.08}}]}}, "ends_in_HSE06": {"start": [{"atom": "S290", "bonds_angstrom": {"H291": 1.339, "H292": 1.339, "Hf266": 2.741}, "bond_angles_degrees": [92.1, 94.3, 107.4]}, {"atom": "H291", "bonds_angstrom": {"S290": 1.339}}, {"atom": "H292", "bonds_angstrom": {"S290": 1.339}}, {"atom": "Si4", "bonds_angstrom": {"O110": 1.644, "Ge15": 2.359, "Ge10": 2.36}, "bond_angles_degrees": [103.5, 105.5, 113.7]}], "end": [{"atom": "S290", "bonds_angstrom": {"H291": 1.343, "H292": 1.764, "Si4": 2.213}, "bond_angles_degrees": [86.0, 91.0, 126.6]}, {"atom": "H291", "bonds_angstrom": {"S290": 1.343}}, {"atom": "H292", "bonds_angstrom": {"S290": 1.764, "Hf266": 2.28}, "bond_angles_degrees": [153.6]}, {"atom": "Si4", "bonds_angstrom": {"O110": 1.614, "S290": 2.213, "Ge10": 2.368, "Ge15": 2.377}, "bond_angles_degrees": [103.1, 103.4, 106.4, 111.0, 111.2, 120.3]}]}, "near_atoms_in_HSE06_angstrom": {"start": {"H292": [0.51, 0.87, -0.12], "S290": [0.14, -0.31, 0.39], "H291": [-0.99, 0.17, 0.92], "Hf266": [-1.23, -1.65, -1.57], "O155": [-2.03, -2.08, 0.22], "O187": [-2.19, 0.21, -1.93], "O192": [1.27, -2.1, -1.92], "O152": [0.91, 2.83, 0.91], "O267": [-1.09, 2.36, -1.71], "O134": [2.2, 0.29, -2.23], "O199": [2.98, 1.33, -0.03], "Si224": [-2.61, 1.74, -1.62], "Si185": [2.53, 2.51, 0.98], "Si4": [-0.17, -0.64, 3.78], "Si211": [3.14, 1.49, -1.66], "O232": [-3.4, 2.04, -0.28], "O110": [-1.29, -1.72, 3.25], "Si228": [-0.2, 4.04, 0.79], "O223": [1.86, -3.8, -0.08], "O115": [2.81, 2.03, 2.49], "O210": [2.52, 2.94, -1.95], "O177": [3.9, -2.16, 0.66], "O111": [-3.44, 2.49, 2.31], "Si257": [3.16, -3.58, 0.88], "O117": [2.54, -3.66, 2.38], "Ge10": [-1.45, 0.92, 5.01], "Si3": [-2.26, -2.97, 3.72], "Ge15": [1.34, -1.88, 5.1], "Si7": [2.95, -3.05, 3.84]}, "top, those over 0.1 Å from the start": {"H292": [0.0, 0.0, 0.0], "S290": [0.41, -0.32, 1.35], "H291": [-0.49, -1.33, 1.3], "O110": [-1.36, -1.75, 3.34]}, "end, those over 0.1 Å from the start": {"H292": [-0.17, -0.42, 0.14], "S290": [0.61, -0.24, 1.71], "H291": [1.02, -1.51, 1.55], "Si4": [-0.26, -0.74, 3.68], "O110": [-1.41, -1.82, 3.31], "Si3": [-2.36, -3.07, 3.75]}}, "other_routes_in_r²SCAN": ["Its top lies 0.02 eV over the given one's."], "run_times": ["r²SCAN relaxation in our DFT code (289 atoms): 197 s on 16 vCPUs (AMD EPYC).", "r²SCAN single point with a search for lower states in our DFT code, 2 runs (288 to 289 atoms): 242 to 249 s each on 32 vCPUs (AMD EPYC).", "sketches of the reaction's routes from a model of springs: 5 s on 2 vCPUs (AMD EPYC).", "searches for saddles and their ends with a learned potential, and not DFT (291 atoms): 125 s on one shared H100.", "r²SCAN single point in our DFT code, 4 runs (291 atoms): 115 to 181 s each on 32 vCPUs (Intel Xeon).", "r²SCAN relaxation of a reaction's end in our DFT code, 7 runs (288 to 291 atoms): 254 to 1,418 s each on 32 vCPUs (AMD EPYC, AMD EPYC 9755, Intel Xeon).", "r²SCAN relaxation of a reaction's end in our DFT code, 2 runs (291 atoms): 27 to 46 s each on one H100.", "r²SCAN elastic band in our DFT code, 2 runs (291 atoms): 3,684 to 3,787 s each on 32 vCPUs (AMD EPYC).", "r²SCAN single point with a search for lower states in our DFT code, 3 runs (291 atoms): 21 to 30 s each on one H100.", "HSE06 relaxation in our DFT code (289 atoms): 642 s on 32 vCPUs (AMD EPYC).", "HSE06 single point with a search for lower states in our DFT code, 2 runs (288 to 289 atoms): 63 to 87 s each on one H200.", "HSE06 relaxation of a reaction's end in our DFT code, 2 runs (291 atoms): 48 to 52 s each on one H100.", "HSE06 elastic band in our DFT code (291 atoms): 459 s on one H100.", "HSE06 single point with a search for lower states in our DFT code, 3 runs (291 atoms): 72 to 77 s each on one H100.", "HSE06 relaxation of a reaction's end in our DFT code (288 atoms): 38 s on one H200.", "HISS single point with a search for lower states in our DFT code, 4 runs (289 to 291 atoms): 92 to 106 s each on one H100.", "HISS single point with a search for lower states in our DFT code (288 atoms): 79 s on one H200.", "RPBE single point with a search for lower states in our DFT code, 3 runs (291 atoms): 19 to 22 s each on one H100.", "RPBE single point with a search for lower states in our DFT code, 2 runs (288 to 289 atoms): 91 to 196 s each on 32 vCPUs (AMD EPYC).", "r²SCAN+rVV10 single point with a search for lower states in our DFT code, 3 runs (291 atoms): 21 to 24 s each on one H100.", "r²SCAN+rVV10 single point with a search for lower states in our DFT code, 2 runs (288 to 289 atoms): 119 to 217 s each on 32 vCPUs (AMD EPYC).", "LC-ωPBE single point with a search for lower states in our DFT code, 3 runs (291 atoms): 153 to 161 s each on one H100.", "LC-ωPBE single point with a search for lower states in our DFT code, 2 runs (288 to 289 atoms): 144 to 160 s each on one H200.", "r²SCAN displacements of hydrogen in our DFT code, 3 runs (291 atoms): 537 to 662 s each on 32 vCPUs (AMD EPYC, AMD EPYC 9755, Intel Xeon)."]}